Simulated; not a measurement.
{"formula": "NbS2Br2", "space_group": "P-1", "property": "Seebeck coefficient against doping and temperature", "of": {"carriers": "holes"}, "method": {"name": "Boltzmann equation at a constant relaxation time, on HSE06's bands with spin–orbit coupling, as our own script fitted them to its levels and r²SCAN's", "program": "The DFT code and BoltzTraP2 26.3.1", "known_error": "In our only tests with gaps over 1 eV in r²SCAN, on three oxides and TiCoSb, whose gaps reach 2.2 eV, it fell short of all 14 measured coefficients, typically by a third."}, "notes": ["BoltzTraP2 interpolated the bands from 358 k-points that symmetry leaves distinct, and misses further points near the edges by about 1 meV.", "Each mass is that of one parabolic band with as many holes and the same conductivity or Seebeck coefficient.", "The values without an axis are for grains of all orientations side by side. In so low a symmetry the axes are the conductivity's principal ones, which are found anew at each doping and temperature.", "While one sign of carrier conducts, the coefficient depends on how the relaxation time changes with energy, and not on its length. The second set of values has scattering in proportion to the density of states, which in doped crystals missed measurements by more, nearly always falling short, and sometimes had the wrong sign.", "The highest power factor is sought among the dopings of 10¹⁷ to 10²¹ per cm³ that give the coefficient the carriers' own sign, and leave the Fermi level within 0.5 eV of the gap.", "Doping only moves the Fermi level in the static crystal's bands, which is crude at 10²¹ per cm³. Phonon drag and polarons are left out, and whether the crystal can be so doped or so heated isn't calculated.", "The remaining notes are on the crystal's structure and ground state.", "The gap in r²SCAN+rVV10 is typically 20 to 30% too narrow, by our tests."], "structure": {"cell": {"a": 6.562, "b": 6.569, "c": 7.264, "alpha": 89.91, "beta": 67.38, "gamma": 60.47}, "sites": [["Nb", "2i", 0.1269, 0.1244, 0.4991], ["S", "2i", 0.1466, 0.9406, 0.1879], ["S", "2i", 0.2009, 0.7604, 0.6344], ["Br", "2i", 0.2446, 0.4179, 0.2647], ["Br", "2i", 0.348, 0.1792, 0.7353]], "relaxed_in": "r²SCAN+rVV10", "starting_structure": "a calculated one from the Materials Project"}, "values": {"net_doping_per_cm3": [1e+18, 1e+19, 1e+20, 1e+21], "seebeck_coefficient_microvolt_per_K": {"300 K": [673, 474, 278, 96], "600 K": [732, 534, 335, 136], "900 K": [753, 554, 356, 152]}, "seebeck_coefficient_with_scattering_by_density_of_states_microvolt_per_K": {"300 K": [628, 430, 237, 65], "600 K": [700, 502, 304, 110], "900 K": [732, 533, 335, 135]}, "seebeck_coefficient_by_axis_microvolt_per_K": {"best conducting": {"300 K": [673, 474, 278, 95], "600 K": [731, 532, 334, 135], "900 K": [751, 553, 354, 150]}, "second": {"300 K": [690, 492, 295, 108], "600 K": [745, 546, 348, 147], "900 K": [764, 565, 366, 163]}, "third": {"300 K": [642, 443, 247, 67], "600 K": [707, 508, 310, 114], "900 K": [735, 537, 339, 138]}}, "conductivity_over_relaxation_time_1e18_per_ohm_m_s": {"300 K": [0.011, 0.11, 1.1, 9.4], "600 K": [0.0085, 0.085, 0.84, 7.3], "900 K": [0.0066, 0.066, 0.65, 5.7]}, "conductivity_over_relaxation_time_by_axis_1e18_per_ohm_m_s": {"best conducting": {"300 K": [0.023, 0.23, 2.3, 20], "600 K": [0.018, 0.18, 1.8, 15], "900 K": [0.014, 0.14, 1.4, 12]}, "second": {"300 K": [0.0062, 0.062, 0.63, 6.3], "600 K": [0.0055, 0.055, 0.55, 5.1], "900 K": [0.0045, 0.045, 0.45, 4.1]}, "third": {"300 K": [0.0034, 0.034, 0.32, 2.1], "600 K": [0.0021, 0.021, 0.21, 1.5], "900 K": [0.0015, 0.015, 0.14, 1.2]}}, "fermi_level_below_the_valence_band_top_eV": {"300 K": [-0.14, -0.08, -0.02, 0.07], "600 K": [-0.34, -0.22, -0.1, 0.05], "900 K": [-0.55, -0.37, -0.19, 0.01]}, "conductivity_mass_in_electron_masses": {"300 K": [2.6, 2.6, 2.6, 3.0], "600 K": [3.3, 3.3, 3.4, 3.9], "900 K": [4.3, 4.3, 4.3, 5.0]}, "seebeck_mass_in_electron_masses": {"300 K": [4.0, 4.0, 4.0, 3.4], "600 K": [3.2, 3.2, 3.1, 2.7], "900 K": [2.5, 2.5, 2.4, 2.1]}, "highest_power_factor_over_relaxation_time_1e10_W_per_m_K2_s": {"300 K": 11, "600 K": 15, "900 K": 14}, "doping_at_that_power_factor_per_cm3": {"300 K": 4e+20, "600 K": 5e+20, "900 K": 6e+20}, "seebeck_coefficient_at_that_power_factor_microvolt_per_K": {"300 K": 168, "600 K": 190, "900 K": 197}, "gap_of_these_bands_eV": 2.42}, "ground_state": {"method": "r²SCAN+rVV10", "program": "dft", "energy_above_hull_meV_per_atom": 0, "magnetic_order": "none"}, "notes_on_the_results": {"notes": ["The bands are r²SCAN's, corrected by a fit to HSE06's own levels at 46 k-points. Near the edges the fit misses a point that is left out of it by about 3 meV, on average.", "The bands have a gap of 2.42 eV, against a gap of 1.70 eV in r²SCAN with spin–orbit coupling.", "Within 0.3 eV of their top, the valence bands have maxima at the zone-boundary point k = (0.5, 0.5, 0.5) (one valley). Here k is in the reciprocal axes of the conventional cell. Valleys with a barrier of under 15 meV between them count as one."]}, "run_times": {"this_property": ["r²SCAN single point (10 atoms, 48 k-points): 8 s on 4 vCPUs (AMD EPYC).", "r²SCAN single point (10 atoms, 180 k-points): 9 s on 16 vCPUs (AMD EPYC).", "r²SCAN single point with band energies (10 atoms, 48 k-points, bands at 190 k-points): 9 s on 16 vCPUs (AMD EPYC).", "r²SCAN single point with band energies, 2 runs (10 atoms, 48 k-points): 11 s (bands at 30 k-points) and 15 s (bands at 60 k-points) on 4 vCPUs (AMD EPYC).", "r²SCAN+SOC single point with band energies, 5 runs (10 atoms, 48 k-points): from 7 s (bands at 6 k-points) to 31 s (bands at 148 k-points) on 16 vCPUs (AMD EPYC), summing to 92 s.", "Gaussian-process model of a hybrid's correction to the bands, 3 runs: 1 to 2 s each on 4 vCPUs (Intel Xeon), summing to 4 s.", "HSE06+SOC single point with band energies, 2 runs (10 atoms, 3×3×3 k-mesh, light settings): 49 s (bands at 14 k-points) and 62 s (bands at 18 k-points) on 16 vCPUs (AMD EPYC).", "BoltzTraP2, band interpolation and Boltzmann transport (10 atoms, 9 bands, 358 irreducible k-points): 4 s on 4 vCPUs (Intel Xeon).", "BoltzTraP2, band interpolation and search for valleys (10 atoms, 9 bands, 358 irreducible k-points): 2 s on 4 vCPUs (Intel Xeon).", "Together these used 62 vCPU-minutes."]}}